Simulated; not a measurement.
{"formula": "CaMo6Se8", "space_group": "R-3", "property": "Bader charges", "method": {"name": "r²SCAN, with Bader's analysis of the density", "program": "our DFT code", "known_error": "In our tests on over 100 crystals, our DFT code's and VASP's mean charges of an element differed by 0.01 e in the median, and by about 0.3 e at most, in perchlorates, where our DFT code's match a calculation with all the electrons."}, "notes": ["Sites are numbered by element in the order of the structure's list, and are given only where an element's atoms differ by 0.05 e or more.", "A Bader charge is not an oxidation state: in a salt it's usually smaller, and in an alloy it also counts how the atoms share the space.", "Our own script averages the atoms' charges, and gives any maximum of the density on a bond between two like atoms of a non-metal or metalloid to those atoms.", "Electrons between the atoms, as in an electride, count as an atom's unless the density has a maximum there."], "structure": {"cell": {"a": 9.608, "c": 11.897}, "sites": [["Ca", "3a", 0, 0, 0], ["Mo", "18f", 0.0157, 0.1669, 0.4069], ["Se", "6c", 0, 0, 0.239], ["Se", "18f", 0.0017, 0.3736, 0.251]], "relaxed_in": "r²SCAN", "starting_structure": "a calculated one from the Alexandria database"}, "values": {"mean_charges_e": {"Ca": 1.55, "Mo": 0.84, "Se": -0.83}, "charges_of_unlike_sites_e": {"Se1": -0.78, "Se2": -0.84}, "mean_basin_volumes_Å3": {"Ca": 14.6, "Mo": 14.2, "Se": 27.2}}, "ground_state": {"method": "r²SCAN", "program": "our DFT code", "energy_above_hull_meV_per_atom": 6, "magnetic_order": "none"}, "notes_on_the_results": {"notes": ["The remaining notes are on the crystal's structure and ground state.", "The ground state's Fermi level lies about 0.3 eV below a gap of about 1.3 eV, with 2 holes between them for every 15 atoms."]}, "run_times": {"this_property": ["Our DFT code, r²SCAN single point with Bader charges (15 atoms, 250 k-points): 27 s on 16 vCPUs (Intel Xeon)."]}}